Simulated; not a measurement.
{"material": "amorphous SiO₂/largely crystalline HfO₂ with an oxide layer of Te", "family": "dipole layers between amorphous silica and largely crystalline hafnia", "design": {"dopant": "Te", "codopant": null, "share": 50}, "added_cations_1e14_per_cm2": {"Te": 7.26}, "method": "Learned potentials made this structure. NEP89 quenched the two films, and PET-MAD relaxed them, and then, with every mass set to 25 u, melted the middle of the stack at 5000 K, held it at 3200 K for 4.5 ps, cooled it to 1400 K in 9 ps and then to 100 K, and relaxed it. r²SCAN at 500 eV (PAW, Γ point, dipole correction) then relaxed it for up to 12 steps, towards 0.12 eV/Å. Atoms tagged 0 stayed where the potentials put them, and those tagged 2 moved as one body. The undoped stacks' and crystalline oxides' values were calculated beforehand in the DFT code, with the same PAW files. A threshold shift is the vacuum step of a blank, which is the same stack with a layer of HfO₂, less this stack's.", "check_against_measurements": "This method missed its check: for six elements, differences between mean shifts were 0.32 V off, where 0.25 was allowed and predicting no change gives 0.44. That supports a large change's direction, and not its size. The other quantities are unchecked. No measured shift was compared for Te.", "limits": "There is no silicon channel, gate metal or fixed charge, and the layer was put at the interface by hand. The potentials have no explicit long-range electrostatics. PET-MAD's energies favour large dipoles more than r²SCAN's do, so it probably exaggerates differences between layers. The slab's free faces can set its gap. The melt's height is fixed by an assumed volume for each oxide, which the added thickness mostly repeats.", "note": "This is one small glass. Its step scatters from glass to glass by 0.6 to 1.2 V, depending on the layer, so only the mean of many is a prediction. A state's shares are as the DFT code divides it among the atoms, and another division would give other shares.", "zero_of_the_shifts": "The blank only adds HfO₂ to HfO₂, which should shift nothing, yet its vacuum step lies 0.26 ± 0.05 V from that of the stack with no layer, for an unknown cause. So the zero of these shifts is unsure by about that much, and those from the blank were mostly more negative than the measured ones.", "threshold_shift_of_all_cells_V": {"mean": -0.907, "standard_error": 0.072, "cells": 128, "mean_from_the_stack_with_no_layer": -0.642}, "r2SCAN": {"vacuum_step_hafnia_less_silica_eV": -0.493, "slab_gap_eV": 3.051, "highest_filled_state_shares": {"Si": 0.0, "O": 0.95, "Hf": 0.05, "Te": 0.0}, "lowest_empty_state_shares": {"Si": 0.02, "O": 0.44, "Hf": 0.03, "Te": 0.51}, "threshold_shift_V": -1.29, "largest_force_left_eV_per_angstrom": 0.082, "dopants": {"Te": {"effective_coordination_number": 3.32, "oxygen_bond_angstrom": 1.927, "share_of_its_oxygens_on_Si": 0.42, "share_of_its_oxygens_on_Hf": 0.54}}, "Si_O_Si_bridges": 39, "oxygens_on_one_Si": 18, "O_O_bonds": 0}, "structure_from_the_learned_potentials": {"cell_angstrom": [10.5, 10.5, 30.0], "elements": "Si Si Si O O Si O Si O O O O O Si O Si O Si O O O Si O O Si O O O O O Si Si Si O Si Si O Si O O O O Si O Si O O O O O Si Si O O O Si Si O O O Si O O Si O O O O O O O O O O Hf O Hf Hf Hf O O Hf O O O O O O Hf Hf O Hf Hf O O Hf Hf O O Hf Hf Hf O O O Hf O Hf O Hf Hf O O O O O Hf O O Hf O O O O O O O O O O Hf O O O O O Hf O O Hf O O O Hf O O O O O Te Te O Te Te Te O O O Te Te O O Te O O O O O", "tags": "011111111000010101011101111100100011001111100111110000000001000010010111211122221121122112212122121221212111221211121122111121211211222121222221111111111111111111111111", "positions_angstrom": [[6.223, 4.49, 6.426], [5.714, 4.322, 9.375], [8.147, 2.69, 10.241], [6.616, 3.781, 13.705], [5.592, 3.609, 16.319], [2.624, 4.351, 10.073], [1.268, 4.656, 9.18], [0.991, 8.089, 12.765], [2.039, 6.943, 13.227], [4.187, 0.811, 5.775], [7.568, 8.087, 5.877], [6.368, 3.982, 7.953], [7.666, 4.291, 5.678], [2.93, 1.388, 14.324], [9.73, 7.758, 7.358], [1.947, 1.592, 11.531], [4.166, 2.169, 7.969], [9.621, 0.822, 11.973], [9.373, 4.705, 7.612], [0.482, 1.668, 12.217], [2.896, 1.078, 12.74], [5.987, 6.35, 17.991], [4.89, 8.663, 6.23], [0.847, 9.223, 13.837], [7.693, 10.449, 14.174], [6.003, 5.825, 9.809], [10.066, 10.241, 10.804], [7.045, 10.321, 10.67], [3.679, 10.112, 8.068], [10.27, 10.38, 7.085], [7.476, 0.151, 9.123], [9.988, 9.17, 8.099], [6.169, 7.696, 6.686], [6.127, 0.39, 8.25], [6.684, 7.288, 9.81], [2.134, 5.446, 12.602], [9.416, 6.224, 5.328], [9.2, 7.764, 5.823], [9.438, 3.653, 9.904], [4.101, 4.218, 9.408], [6.703, 7.005, 19.257], [1.519, 8.555, 11.286], [1.027, 9.696, 10.26], [8.571, 9.499, 8.776], [10.389, 3.931, 8.624], [5.74, 8.09, 10.887], [8.202, 1.603, 9.053], [6.673, 3.412, 10.384], [2.757, 5.591, 11.096], [6.325, 7.069, 16.623], [9.216, 4.729, 5.982], [3.746, 9.859, 6.448], [6.428, 7.874, 8.309], [5.076, 3.48, 5.82], [2.205, 9.547, 5.908], [0.645, 10.102, 5.752], [0.906, 2.618, 6.083], [0.977, 9.071, 8.719], [0.717, 1.18, 5.28], [3.186, 4.546, 13.432], [3.995, 2.358, 6.349], [5.842, 6.102, 6.387], [2.51, 2.918, 5.957], [4.596, 0.791, 8.731], [4.617, 0.891, 10.325], [0.59, 2.769, 7.703], [10.373, 3.712, 5.406], [1.973, 0.494, 10.331], [10.183, 8.895, 5.057], [2.688, 0.123, 15.262], [8.499, 1.944, 11.608], [8.182, 7.119, 10.366], [9.77, 4.69, 23.121], [4.789, 6.3, 21.143], [7.4, 3.356, 15.563], [2.49, 1.228, 19.129], [1.02, 0.555, 23.414], [6.269, 8.463, 24.511], [2.765, 3.216, 24.513], [6.269, 9.937, 23.122], [5.894, 9.702, 20.226], [6.193, 1.144, 20.512], [6.269, 1.964, 22.928], [1.676, 9.661, 17.751], [8.229, 8.61, 21.146], [4.517, 1.92, 24.886], [1.019, 1.925, 24.886], [4.352, 1.025, 21.304], [6.423, 8.022, 20.959], [9.769, 3.218, 24.513], [2.77, 9.94, 23.127], [9.907, 1.723, 20.741], [6.266, 3.215, 24.513], [0.987, 3.173, 20.851], [1.019, 7.173, 24.887], [9.772, 8.468, 24.515], [5.159, 3.29, 18.422], [2.77, 1.967, 22.928], [4.387, 6.069, 18.286], [4.519, 0.553, 23.413], [4.517, 5.801, 23.406], [9.668, 7.308, 20.822], [6.272, 7.213, 22.924], [0.36, 8.616, 20.048], [8.015, 1.92, 24.884], [7.883, 7.111, 15.42], [10.13, 0.247, 16.139], [2.78, 2.278, 20.862], [8.02, 7.17, 24.88], [1.018, 5.806, 23.41], [7.684, 4.774, 19.882], [1.015, 4.367, 24.94], [3.327, 8.257, 19.866], [0.996, 3.495, 18.013], [3.454, 2.758, 17.159], [4.518, 4.361, 24.934], [0.401, 4.696, 19.581], [6.35, 3.324, 20.212], [9.775, 1.969, 22.929], [2.77, 8.465, 24.513], [3.683, 3.678, 19.8], [7.823, 9.091, 15.03], [1.138, 0.603, 21.214], [8.635, 2.617, 17.072], [8.017, 4.362, 24.935], [7.926, 5.989, 21.389], [9.772, 9.94, 23.126], [4.364, 2.197, 14.512], [7.592, 1.272, 15.123], [6.268, 4.687, 23.121], [1.886, 9.673, 19.659], [9.197, 3.487, 19.965], [4.52, 7.168, 24.88], [2.768, 7.217, 22.926], [9.78, 7.219, 22.927], [9.841, 7.492, 16.216], [8.018, 5.802, 23.408], [9.337, 5.951, 19.257], [2.766, 4.689, 23.124], [8.019, 0.551, 23.413], [4.521, 9.61, 24.938], [8.018, 9.612, 24.939], [1.021, 9.615, 24.943], [1.171, 9.42, 15.822], [2.005, 2.643, 14.947], [6.338, 10.357, 13.23], [2.37, 2.983, 10.883], [6.641, 4.836, 18.113], [9.008, 0.056, 13.222], [5.405, 9.908, 11.588], [3.336, 6.369, 19.948], [9.996, 0.977, 18.826], [3.666, 3.802, 15.296], [8.748, 0.753, 17.319], [6.565, 5.262, 12.597], [9.968, 7.433, 12.542], [0.76, 5.907, 21.181], [8.287, 5.124, 15.557], [1.739, 1.883, 17.451], [0.753, 6.192, 16.39], [0.587, 4.951, 12.412], [8.107, 0.946, 21.21], [9.762, 6.031, 11.25], [1.973, 7.531, 15.963], [6.862, 6.725, 13.716], [1.252, 6.127, 18.205], [8.46, 4.992, 12.19], [5.805, 1.484, 18.57]]}, "structure_after_r2SCAN": {"cell_angstrom": [10.5, 10.5, 30.0], "elements": "Si Si Si O O Si O Si O O O O O Si O Si O Si O O O Si O O Si O O O O O Si Si Si O Si Si O Si O O O O Si O Si O O O O O Si Si O O O Si Si O O O Si O O Si O O O O O O O O O O Hf O Hf Hf Hf O O Hf O O O O O O Hf Hf O Hf Hf O O Hf Hf O O Hf Hf Hf O O O Hf O Hf O Hf Hf O O O O O Hf O O Hf O O O O O O O O O O Hf O O O O O Hf O O Hf O O O Hf O O O O O Te Te O Te Te Te O O O Te Te O O Te O O O O O", "tags": "011111111000010101011101111100100011001111100111110000000001000010010111211122221121122112212122121221212111221211121122111121211211222121222221111111111111111111111111", "positions_angstrom": [[6.223, 4.49, 6.426], [5.707, 4.339, 9.381], [8.135, 2.71, 10.236], [6.318, 4.3, 14.021], [5.849, 3.609, 16.562], [2.616, 4.372, 10.08], [1.256, 4.669, 9.187], [0.983, 8.15, 12.89], [2.073, 7.006, 13.278], [4.187, 0.811, 5.775], [7.568, 8.087, 5.877], [6.368, 3.982, 7.953], [7.666, 4.291, 5.678], [3.019, 1.589, 14.418], [9.73, 7.758, 7.358], [1.987, 1.617, 11.582], [4.166, 2.169, 7.969], [9.645, 0.879, 11.965], [9.373, 4.705, 7.612], [0.509, 1.711, 12.231], [2.943, 1.258, 12.837], [5.98, 6.889, 18.259], [4.89, 8.663, 6.23], [0.907, 9.277, 13.98], [7.768, 10.67, 14.188], [5.951, 5.85, 9.806], [10.066, 10.337, 10.755], [7.068, 10.34, 10.675], [3.679, 10.112, 8.068], [10.27, 10.38, 7.085], [7.476, 0.157, 9.126], [9.988, 9.17, 8.099], [6.169, 7.696, 6.686], [6.127, 0.39, 8.25], [6.644, 7.308, 9.834], [2.189, 5.514, 12.641], [9.416, 6.224, 5.328], [9.2, 7.764, 5.823], [9.428, 3.673, 9.905], [4.087, 4.231, 9.404], [6.828, 7.429, 19.514], [1.386, 8.552, 11.348], [1.014, 9.706, 10.282], [8.571, 9.499, 8.776], [10.389, 3.931, 8.624], [5.675, 8.166, 10.848], [8.197, 1.613, 9.054], [6.675, 3.441, 10.385], [2.728, 5.62, 11.101], [6.47, 7.462, 16.859], [9.216, 4.729, 5.982], [3.746, 9.859, 6.448], [6.428, 7.874, 8.309], [5.076, 3.48, 5.82], [2.205, 9.547, 5.908], [0.645, 10.102, 5.752], [0.906, 2.618, 6.083], [0.977, 9.071, 8.719], [0.717, 1.18, 5.28], [3.33, 4.685, 13.428], [3.995, 2.358, 6.349], [5.842, 6.102, 6.387], [2.51, 2.918, 5.957], [4.596, 0.791, 8.731], [4.645, 0.892, 10.327], [0.59, 2.769, 7.703], [10.373, 3.712, 5.406], [2.035, 0.445, 10.447], [10.183, 8.895, 5.057], [2.662, 0.37, 15.367], [8.507, 1.99, 11.614], [8.088, 7.102, 10.531], [9.804, 5.146, 23.407], [4.802, 6.825, 21.373], [7.552, 3.547, 15.631], [2.482, 1.658, 19.302], [1.055, 1.011, 23.7], [6.304, 8.92, 24.797], [2.8, 3.673, 24.799], [6.304, 10.394, 23.408], [5.912, 10.083, 20.534], [6.233, 1.521, 20.806], [6.304, 2.421, 23.214], [1.694, 9.983, 17.892], [8.264, 9.022, 21.482], [4.552, 2.376, 25.172], [1.054, 2.382, 25.172], [4.391, 1.468, 21.586], [6.474, 8.422, 21.249], [9.804, 3.675, 24.799], [2.805, 10.396, 23.413], [9.928, 2.199, 21.047], [6.301, 3.672, 24.799], [1.039, 3.613, 21.11], [1.054, 7.63, 25.173], [9.807, 8.924, 24.801], [5.24, 3.55, 18.617], [2.804, 2.424, 23.214], [4.369, 6.994, 18.531], [4.554, 1.01, 23.699], [4.552, 6.258, 23.692], [9.67, 7.712, 21.094], [6.307, 7.67, 23.21], [0.231, 9.043, 20.177], [8.05, 2.377, 25.17], [7.971, 7.408, 15.603], [10.164, 0.498, 16.378], [2.826, 2.675, 21.104], [8.055, 7.627, 25.166], [1.053, 6.263, 23.696], [7.671, 5.235, 20.08], [1.05, 4.824, 25.226], [3.173, 8.819, 20.266], [1.002, 3.891, 18.248], [3.504, 3.259, 17.312], [4.552, 4.818, 25.22], [0.425, 5.116, 19.847], [6.474, 3.658, 20.384], [9.81, 2.426, 23.215], [2.805, 8.922, 24.799], [3.766, 3.994, 19.99], [7.89, 9.41, 15.2], [1.16, 1.049, 21.457], [8.672, 2.766, 17.207], [8.052, 4.819, 25.221], [7.938, 6.374, 21.649], [9.806, 10.396, 23.412], [4.533, 2.262, 14.606], [7.706, 1.644, 14.876], [6.303, 5.143, 23.407], [1.728, 10.142, 19.814], [9.221, 3.915, 20.195], [4.555, 7.625, 25.166], [2.803, 7.673, 23.212], [9.815, 7.676, 23.213], [9.94, 7.782, 16.382], [8.053, 6.258, 23.694], [9.357, 6.355, 19.504], [2.801, 5.146, 23.41], [8.054, 1.008, 23.699], [4.556, 10.066, 25.224], [8.053, 10.068, 25.225], [1.056, 10.072, 25.229], [1.201, 9.657, 15.981], [2.238, 2.94, 15.023], [6.432, 10.448, 13.231], [2.371, 2.995, 10.877], [6.403, 5.304, 18.404], [9.084, 0.089, 13.22], [5.45, 9.967, 11.631], [3.349, 6.962, 20.193], [10.091, 1.312, 19.116], [3.987, 3.971, 15.245], [8.884, 0.963, 17.658], [6.579, 5.646, 12.767], [9.965, 7.447, 12.739], [0.782, 6.353, 21.428], [8.352, 5.401, 15.683], [1.834, 2.363, 17.631], [0.846, 6.485, 16.614], [0.63, 4.987, 12.52], [8.158, 1.375, 21.495], [9.748, 6.041, 11.464], [2.07, 7.79, 16.146], [6.976, 7.094, 13.844], [1.267, 6.511, 18.433], [8.433, 5.084, 12.471], [5.837, 1.745, 18.861]]}, "run_times": ["melt and quench of 2 cells with the learned potential PET-MAD, 64 runs (168 atoms): 2,813 to 6,024 s each on 4 vCPUs (AMD EPYC, Intel Xeon).", "r²SCAN relaxation, 128 runs (168 atoms): 122 to 810 s each on 16 vCPUs (AMD EPYC, Intel Xeon).", "HSE06 single point, 4 runs (168 atoms): 427 to 714 s each on 16 vCPUs (AMD EPYC, Intel Xeon)."]}